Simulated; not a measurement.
{"formula": "Sc5Ga2Te", "space_group": "I4/mcm", "property": "Bader charges", "method": {"name": "r²SCAN, with Bader's analysis of the density", "program": "our DFT code", "known_error": "In our tests on over 100 crystals, our DFT code's and VASP's mean charges of an element differed by 0.01 e in the median, and by about 0.3 e at most, in perchlorates, where our DFT code's match a calculation with all the electrons."}, "notes": ["Sites are numbered by element in the order of the structure's list, and are given only where an element's atoms differ by 0.05 e or more.", "A Bader charge is not an oxidation state: in a salt it's usually smaller, and in an alloy it also counts how the atoms share the space.", "Our own script averages the atoms' charges, and gives any maximum of the density on a bond between two like atoms of a non-metal or metalloid to those atoms.", "Electrons between the atoms, as in an electride, count as an atom's unless the density has a maximum there.", "The values leave out spin–orbit coupling.", "The remaining notes are on the crystal's structure and ground state.", "r²SCAN can give a metal moments that are too large, or that the real one lacks, and can choose the wrong order."], "structure": {"cell": {"a": 7.279, "c": 12.985}, "sites": [["Sc", "4c", 0, 0, 0], ["Sc", "16l", 0.1625, 0.6625, 0.1439], ["Ga", "8h", 0.3684, 0.8684, 0], ["Te", "4a", 0, 0, 0.25]], "relaxed_in": "r²SCAN", "starting_structure": "a calculated one from the Alexandria database"}, "values": {"mean_charges_e": {"Sc": 1.26, "Ga": -2.08, "Te": -1.92}, "charges_of_unlike_sites_e": {"Sc1": 1.34, "Sc2": 1.24}, "mean_basin_volumes_Å3": {"Sc": 14.4, "Ga": 29.7, "Te": 38.4}, "electrons_outside_the_atoms_per_formula_unit": 0.24}, "ground_state": {"method": "r²SCAN", "program": "our DFT code", "energy_above_hull_meV_per_atom": 28, "magnetic_order": "ferromagnetic"}, "notes_on_the_results": {"notes": ["The density has maxima away from the nuclei, whose 0.24 electrons per formula unit belong to no atom."]}, "run_times": {"this_property": ["Our DFT code, r²SCAN single point with Bader charges (16 atoms, 245 k-points, spin-polarised): 51 s on 16 vCPUs (Intel Xeon)."]}}